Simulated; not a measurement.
{"formula": "Ta5Cu4Si4", "space_group": "I4/m", "property": "relaxed structure and formation energy", "method": {"name": "r²SCAN", "program": "dft", "known_error": "On alloys and other crystals with few anions or none in our tests, it missed measured formation enthalpies by 0.05 eV per atom and volumes by 1.5% on average. Its competing phases and elements may have used any of our builds. Put on one zero, their energies agreed within 0.13 meV per atom in nine of ten, but about one magnetic run in fifty ended in another state."}, "notes": ["A learned potential took the relaxation's first steps, and DFT finished it. No distortion of lower symmetry was looked for, except any that an order of spins or orbitals brings, so the crystal may be unstable against one.", "The values with spin–orbit coupling rest on a further run, with no atom moved. All the others leave it out.", "The hull is built from a list of measured and predicted phases of these elements, in the same method. Most of those were relaxed by a learned potential and then loosely by DFT, which in a few left the potential's cell as it was.", "In our tests the cohesive energies of 22 transition metals missed by 0.4 eV per atom on average, and a compound carries its elements' errors in proportion.", "The states at the Fermi level are averaged over about 0.1 eV.", "A label such as Ta1 counts that element's sites, in the structure's order.", "The formation energy is relative to bcc Ta, fcc Cu and diamond Si.", "Our list of phases has no other structure of this formula, so none was compared."], "values": {"formation_energy_eV_per_atom": -0.486, "energy_above_hull_meV_per_atom": 0, "cohesive_energy_eV_per_atom": 6.18, "band_gap_eV": 0.0, "states_at_fermi_level_per_eV_per_atom": 0.25, "unenhanced_sommerfeld_coefficient_mJ_per_K2_per_mol_of_atoms": 0.59, "density_g_per_cm3": 11.49, "volume_Å3_per_atom": 14.13, "magnetic_order": "none", "formation_energy_with_spin_orbit_eV_per_atom": -0.489, "band_gap_with_spin_orbit_eV": 0.0, "states_at_fermi_level_with_spin_orbit_per_eV_per_atom": 0.27, "dimensions_of_bonding": 3, "is_polar": false, "nearest_neighbours_Å": {"Cu–Si": 2.32, "Ta–Si": 2.59}, "neighbours": {"Ta1": "4 Si at 2.63 Å and 10 Ta (8 at 2.97 and 2 at 3.59 Å)", "Ta2": "5 Si (2 at 2.59, 2 at 2.68 and 1 at 2.75 Å), 4 Cu (2 at 2.89, 1 at 2.93 and 1 at 2.94 Å) and 6 Ta (2 at 2.97, 2 at 3.22 and 2 at 3.35 Å)", "Cu": "3 Si (2 at 2.32 and 1 at 2.34 Å), 5 Cu (4 at 2.61 and 1 at 2.68 Å) and 4 Ta (2 at 2.89, 1 at 2.93 and 1 at 2.94 Å)", "Si": "3 Cu (2 at 2.32 and 1 at 2.34 Å) and 6 Ta at 2.59 to 2.75 Å"}, "shortest_distances_of_other_pairs_Å": {"Si–Si": 3.59}, "lowest_mixture_of_other_formulas": [{"formula": "TaCuSi", "space_group": "Pnma", "share_of_atoms": 0.577, "formation_energy_eV_per_atom": -0.419, "structure_is_from": "OQMD"}, {"formula": "Ta5Si3", "space_group": "I4/mcm", "share_of_atoms": 0.308, "formation_energy_eV_per_atom": -0.669, "structure_is_from": "the Materials Project"}, {"formula": "Cu", "share_of_atoms": 0.115}], "energy_above_that_mixture_meV_per_atom": -38}, "structure": {"cell": {"a": 10.111, "c": 3.593}, "sites": [["Ta", "2a", 0, 0, 0], ["Ta", "8h", 0.3044, 0.3707, 0], ["Cu", "8h", 0.104, 0.5817, 0], ["Si", "8h", 0.0589, 0.2532, 0]], "relaxed_in": "r²SCAN", "before_relaxation": {"source": "a calculated one, made by putting other elements into a structure from the Materials Project or the Crystallography Open Database and relaxing it with the learned potential PET-OMat", "space_group": "I4/m", "cell": {"a": 10.187, "c": 3.599}, "sites": [["Ta", "2a", 0, 0, 0], ["Ta", "8h", 0.3034, 0.3719, 0], ["Cu", "8h", 0.1045, 0.5829, 0], ["Si", "8h", 0.0595, 0.2519, 0]]}}, "notes_on_the_results": {"notes": ["The relaxed crystal is itself among the listed phases, one built by analogy with a form of Nb₅Cu₄Si₄.", "No lower state came from starting with parallel spins."]}, "run_times": {"relaxation_and_ground_state": ["The learned potential PET-MAD, first guess at the structure, which DFT may not use (13 atoms): 16 s on 4 vCPUs (AMD EPYC).", "r²SCAN single point, 4 runs (13 atoms): from 9 s (180 k-points, light settings) to 16 s (180 k-points, spin-polarised, light settings) on 4 vCPUs (AMD EPYC), summing to 54 s.", "r²SCAN single point (13 atoms, 648 k-points): 6 s on 16 vCPUs (AMD EPYC).", "r²SCAN relaxation (13 atoms, 324 k-points, 4 steps): 12 s on 16 vCPUs (AMD EPYC).", "r²SCAN single point with band energies (13 atoms, 324 k-points, bands at 195 k-points): 16 s on 16 vCPUs (AMD EPYC).", "r²SCAN single point with density of states (13 atoms, 135 k-points, 1,080-point k-mesh for the density of states): 12 s on 16 vCPUs (AMD EPYC).", "r²SCAN+SOC single point with density of states (13 atoms, 135 k-points, 1,080-point k-mesh for the density of states): 25 s on 16 vCPUs (AMD EPYC).", "Together these used 24 vCPU-minutes."]}}